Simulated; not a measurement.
{"formula": "PtBi2", "space_group": "Pbca", "property": "surface energy and work function", "of": {"face": "(1 0 0)", "termination": "Bi, with Bi at 0.09 Å and 2 Pt at 0.94 Å beneath it as cut"}, "method": {"name": "r²SCAN+rVV10 on a slab", "program": "dft", "known_error": "In our r²SCAN tests, work functions were 0.2 eV too low on average and up to 0.7 (37 faces of 16 crystals), and five elements' mean surface energies within 21% of measurement; compounds' are untested."}, "notes": ["The surface stress is rough: in our test on one face of a metal, it went from 0.8 to 1.9 N/m with the mesh and the thickness.", "The cut breaks 8.7 Pt–Bi (2.75 to 2.78 Å) bonds per nm², for the two new faces together.", "The slab is bare and stoichiometric. A learned potential (PET-OMat) chose its cut and starting positions, from which r²SCAN+rVV10 relaxed it. A reconstruction may have been missed, and no other thickness was tried.", "The values leave out spin–orbit coupling."], "structure": {"cell": {"a": 6.764, "b": 6.84, "c": 13.428}, "sites": [["Pt", "8c", 0.0028, 0.1651, 0.1295], ["Bi", "8c", 0.1271, 0.5372, 0.1851], ["Bi", "8c", 0.1397, 0.1946, 0.9351]], "relaxed_in": "r²SCAN+rVV10", "starting_structure": "a calculated one from the Materials Project", "slab": {"atoms": 48, "thickness_A": 13.5, "surface_cell": {"a": 6.84, "b": 13.43, "gamma": 90.0}}}, "values": {"surface_energy_J_per_m2": 0.9, "work_function_eV": 4.33, "tensile_surface_stress_averaged_over_directions_N_per_m": -0.5, "outer_atoms_move_out_from_slab_middle_A": {"Bi": -0.05}}, "ground_state": {"method": "r²SCAN+rVV10", "program": "dft", "energy_above_hull_meV_per_atom": 0, "magnetic_order": "none"}, "run_times": {"this_property": ["The learned potential PET-OMat, first guess at the structure, which DFT may not use (24 atoms): 8 s on 4 vCPUs (Intel Xeon).", "The learned potential PET-OMat, screening and relaxations of candidate slabs, 3 runs (at most 112 atoms): from 71 s (1 face) to 6.1 min (14 faces) on 16 vCPUs, summing to 9.0 min.", "r²SCAN+rVV10 relaxation in a fixed cell, 4 runs (cell with vacuum): from 71 s (24 atoms, 36 k-points, 7 steps) to 2.6 min (48 atoms, 18 k-points, 7 steps) on 16 vCPUs (Intel Xeon), summing to 7.0 min.", "r²SCAN+rVV10 single point, 7 runs: from 37 s (24 atoms, 64 k-points, cell with vacuum) to 2.2 min (48 atoms, 40 k-points, cell with vacuum) on 16 vCPUs (Intel Xeon), summing to 9.4 min.", "Together these used 6.8 vCPU-hours.", "These runs were for 4 cuts of its faces together."]}}